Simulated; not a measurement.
{"formula": "K3Tl3HgBr8", "space_group": "R-3m", "property": "Bader charges", "method": {"name": "r²SCAN+rVV10, with Bader's analysis of the density", "program": "our DFT code", "known_error": "In our tests on over 100 crystals, our DFT code's and VASP's mean charges of an element differed by 0.01 e in the median, and by about 0.3 e at most, in perchlorates, where our DFT code's match a calculation with all the electrons."}, "notes": ["Sites are numbered by element in the order of the structure's list, and are given only where an element's atoms differ by 0.05 e or more.", "A Bader charge is not an oxidation state: in a salt it's usually smaller, and in an alloy it also counts how the atoms share the space.", "Our own script averages the atoms' charges, and gives any maximum of the density on a bond between two like atoms of a non-metal or metalloid to those atoms.", "The values leave out spin–orbit coupling.", "The remaining notes are on the crystal's structure and ground state.", "Without spin–orbit coupling, the gap in r²SCAN+rVV10 of a halide of Tl or Pb is typically about 10% too narrow."], "values": {"mean_charges_e": {"K": 0.84, "Tl": 0.68, "Hg": 0.79, "Br": -0.67}, "charges_of_unlike_sites_e": {"Br1": -0.75, "Br2": -0.64}, "mean_basin_volumes_Å3": {"K": 21.9, "Tl": 33.3, "Hg": 21.6, "Br": 40.7}}, "structure": {"cell": {"a": 9.161, "c": 22.914}, "sites": [["K", "9d", 0.5, 0, 0.5], ["Tl", "9e", 0.5, 0, 0], ["Hg", "3b", 0, 0, 0.5], ["Br", "6c", 0, 0, 0.2474], ["Br", "18h", 0.1469, 0.8531, 0.5719]], "relaxed_in": "r²SCAN+rVV10", "starting_structure": "a calculated one from the Alexandria database"}, "ground_state": {"method": "r²SCAN+rVV10", "program": "our DFT code", "energy_above_hull_meV_per_atom": 49, "magnetic_order": "none"}, "notes_on_the_results": {"notes": ["The basins leave out 8% of the cell, where the density is under 0.001 electrons per bohr³."]}, "run_times": {"this_property": ["Our DFT code, r²SCAN+rVV10 single point with Bader charges (15 atoms, 4×4×4 k-mesh): 58 s on 4 vCPUs (Intel Xeon)."]}}